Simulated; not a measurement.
{"formula": "Y3IrO7", "space_group": "Cmcm", "property": "orbital make-up of the electronic states", "method": {"name": "r²SCAN, with Löwdin's projections of the states", "program": "our DFT code", "known_error": "In our tests on 61 crystals, our DFT code and VASP agreed within 0.05 eV on a centre and 1 point on a share nine times in ten, but another choice of orbitals often changes a share by 10 to 60% of itself, and typically moves a centre by 0.1 eV, or by 0.3 for an early metal's d and 0.7 for a metal's p."}, "notes": ["Our DFT code projects the states on free atoms' orbitals, made orthogonal by Löwdin's method, and our own script averages over energy, so counts and shares are approximate.", "A shell's centre is the mean energy of the middle 80% of its filled states, over all its element's atoms, and its marks are the means around their 10% and 90% points. Its count includes its share of the bonds, so a formally empty shell has one too.", "What a shell has below the lowest energy that is counted, as in the 2s bands of N, O and F, is left out, so its count can be short.", "Energies are from the valence-band top, and states are counted down to −12 eV. A shell may have gaps between its marks, so its centre is a mean and needn't be a level. Weight in a distant band can pull a mark far out, and the centre too.", "The shares of the highest filled and the lowest empty state are means over any states that are degenerate with them. Those within 0.3 eV can differ, since a flatter band nearby can outweigh that state.", "The rest of the states lies in shells that aren't named, such as most elements' outer s, or in no orbital, as between the atoms. Most metals' empty p shells aren't projected on, so their neighbours' counts and shares take in part of that weight.", "The d shell of Y is wide enough to take in part of the neighbours' states, so its weight in the filled states can be too high.", "These states are calculated without spin–orbit coupling, which would split Ir 5d.", "The remaining notes are on the crystal's structure and ground state.", "The magnetic orders were compared without spin–orbit coupling, which is strong on Ir, and can change which is lowest.", "r²SCAN can choose the wrong magnetic order, or give one to a crystal that really has none."], "caution": "The crystal's structure or ground state is in some doubt; see the notes after the results.", "structure": {"cell": {"a": 7.414, "b": 10.44, "c": 7.356}, "sites": [["Y", "4a", 0, 0, 0], ["Y", "8g", 0.2339, 0.2663, 0.25], ["Ir", "4b", 0, 0.5, 0], ["O", "4c", 0, 0.1365, 0.25], ["O", "4c", 0, 0.4286, 0.25], ["O", "4c", 0, 0.8685, 0.25], ["O", "16h", 0.1974, 0.3771, 0.5275]], "relaxed_in": "r²SCAN", "starting_structure": "a calculated one from the Alexandria database"}, "values": {"filled_shells": {"Y 4d": {"electrons_per_atom": 1.1, "centre_eV": -3.37, "lower_mark_eV": -5.7, "upper_mark_eV": -1.7}, "Ir 5d": {"electrons_per_atom": 6.3, "centre_eV": -4.26, "lower_mark_eV": -6.8, "upper_mark_eV": -0.4}, "O 2p": {"electrons_per_atom": 4.9, "centre_eV": -3.09, "lower_mark_eV": -5.9, "upper_mark_eV": -1.3}}, "shares_within_0.3_eV_of_the_valence_band_top_percent": {"Ir 5d": 50, "O 2p": 44, "Y 4d": 3, "the rest": 3}, "shares_within_0.3_eV_of_the_conduction_band_bottom_percent": {"Ir 5d": 58, "O 2p": 35, "Y 4d": 4, "the rest": 3}, "shares_of_the_highest_filled_state_percent": {"Ir 5d": 49, "O 2p": 46, "Y 4d": 2, "the rest": 3}, "shares_of_the_lowest_empty_state_percent": {"Ir 5d": 61, "O 2p": 31, "Y 4d": 4, "the rest": 3}}, "ground_state": {"method": "r²SCAN", "program": "our DFT code", "energy_above_hull_meV_per_atom": 0, "magnetic_order": "antiferromagnetic"}, "notes_on_the_results": {"notes": ["The remaining notes are on the crystal's structure and ground state.", "The crystal's relaxation began in space group C222_1 with 22 atoms in the primitive cell, and ended within 0.03 Å of the higher symmetry of space group Cmcm.", "Learned potentials relaxed some other structures of this formula and put them higher, and DFT didn't calculate them, so one may still be lower.", "In its magnetic order, a distortion strains the crystal by up to 0.6% and shifts atoms by up to 0.04 Å, which is averaged out in the structure that is given.", "Without a U, the gap in r²SCAN of a compound with moments on an open d shell can be several times too narrow.", "By the formula's charges, its Ir has four 5d electrons, and in an octahedron spin–orbit coupling usually leaves such an ion with no moment (J = 0). So the real crystal may well have no moments on Ir, and no order of them. In our tests K₂OsBr₆ and Ba₂YIrO₆ kept their moments even with the coupling, though both are really non-magnetic (Warzanowski et al., doi:10.1103/PhysRevB.108.125120, 2023; and Hammerath et al., arXiv:1707.06027, 2017)."]}, "run_times": {"this_property": ["Our DFT code, r²SCAN single point with density of states (44 atoms, 60 k-points, 360-point k-mesh for the density of states, spin-polarised): 3.5 min on 16 vCPUs (AMD EPYC)."]}}